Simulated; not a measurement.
{"formula": "In(IO3)3", "space_group": "P6_3", "property": "effective masses", "method": {"name": "r²SCAN without spin–orbit coupling or phonons, as the bare bands' conductivity masses, averaged over each edge's carriers at 300 K", "program": "The DFT code and BoltzTraP2 26.3.1", "known_error": "We have no test on bands as narrow as its holes', whose masses depend strongly on the functional, and whose real carriers often hop as small polarons, while in our tests the electrons' masses of 12 semiconductors were 8% off HSE06's."}, "notes": ["A carrier's mass is the harmonic mean over directions.", "The distance to the next band is the least at one k-point, among the states within 0.1 eV of the edge.", "Spin–orbit coupling on its heavy atoms can change the masses markedly.", "Coordinates of k are in the reciprocal axes of the conventional cell.", "The remaining notes are on the crystal's structure and ground state.", "A real form can lie above another if it is made at high pressure or temperature. DFT can also misrank two forms, as r²SCAN puts rutile above anatase, and hcp Co above bcc.", "The gap in r²SCAN is typically 20 to 30% too narrow, by our tests."], "caution": "Some of these results are doubtful; see the notes after them.", "values": {"electron_mass_mₑ": 1.4, "electron_masses_by_direction_mₑ": {"in the ab plane": 1.4, "along c": 1.4}, "electron_density_of_states_mass_mₑ": 1.3, "effective_density_of_conduction_states_at_300_K_per_cm3": 3.6e+19, "conduction_bottom_at": "Γ", "distance_to_the_next_conduction_band_eV": 0.09, "hole_mass_mₑ": 13, "hole_masses_by_direction_mₑ": {"in the ab plane": 29, "along c": 6.0}, "hole_density_of_states_mass_mₑ": 16, "effective_density_of_valence_states_at_300_K_per_cm3": 1.6e+21, "valence_top_at": "near k = (0.35, 0.31, 0.13)", "distance_to_the_next_valence_band_eV": 0.0}, "structure": {"cell": {"a": 9.617, "c": 5.29}, "sites": [["In", "2b", "1/3", "2/3", 0], ["I", "6c", 0.0191, 0.3342, 0.6401], ["O", "6c", 0.0558, 0.2289, 0.8841], ["O", "6c", 0.12, 0.5389, 0.7743], ["O", "6c", 0.1822, 0.714, 0.2415]], "relaxed_in": "r²SCAN", "starting_structure": "a measured one from the Crystallography Open Database"}, "ground_state": {"method": "r²SCAN", "program": "dft", "energy_above_hull_meV_per_atom": 9, "magnetic_order": "none"}, "notes_on_the_results": {"notes": ["A check of the slopes at some points suggests that the interpolation makes the holes about 8% too heavy.", "The remaining notes are on the crystal's structure and ground state.", "The crystal lies 9 meV per atom above another structure of this formula, a measured one (COD 4503557) in space group R-3."]}, "run_times": {"this_property": ["r²SCAN single point with band energies, 6 runs (26 atoms, 45 k-points): from 11 s (bands at 25 k-points) to 70 s (bands at 211 k-points) on 16 vCPUs (AMD EPYC), summing to 4.7 min.", "r²SCAN single point with band energies (26 atoms, 45 k-points, bands at 1 k-point): 15 s on 4 vCPUs (AMD EPYC).", "BoltzTraP2, band interpolation and Boltzmann transport (26 atoms, 13 bands, 397 irreducible k-points): 16 s on 4 vCPUs (Intel Xeon).", "Together these used 77 vCPU-minutes."]}}